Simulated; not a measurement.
{"material": "amorphous MgO on Ge", "family": "amorphous oxides melted in DFT on cubic channels", "design": {"channel": "Ge", "host": "Mg", "guest": null, "share": 0.5, "nitrogen": 0}, "what": "band alignment of amorphous MgO and Ge(001), as the mean of 4 stacks", "method": "A stack is periodic, with two abrupt interfaces on Ge(001), and has no native oxide, interlayer, hydrogen or fixed charge. The insulator has just enough extra anions to take the electrons of the faces' cut bonds. The insulator was first melted and quenched between the faces by the learned potential PET-MAD. It was melted again by Langevin dynamics in r²SCAN (420 eV, Γ point, steps of 3 fs, every mass set to 25 u), for 3.6 ps at 4500 K, and cooled over 8.1 ps. The channel was held as the potential had left it, and its outer three planes were freed below 1100 K. Then r²SCAN relaxed it for up to about eight steps at one k-point, with the channel's inner planes held, and lined up the two sides by the potentials at their atoms. The insulator's edges are medians over 6 cells of the glass alone, which PET-MAD quenched and r²SCAN relaxed. They are from PBE0 with 1/ε∞ of exact exchange, in one snapshot of PET-MAD's zero-point and 300 K vibrations. The channel's edges are HSE06's at r²SCAN's lattice, with the valence edge raised as spin–orbit coupling raises r²SCAN's. The code is our DFT code, but for the channel's lattice and spin–orbit shift and the glass's ε∞, which are VASP's. The optical permittivity is from r²SCAN in VASP.", "check_against_measurements": {"summary": "This method failed its check, on eight pairs whose measured values were already known, all by internal photoemission in one group. The insulator's conduction edge over the channel's valence edge was 0.46 eV off about its mean miss (root mean square), where 0.35 was asked. The same stacks gave about 0.6 without the DFT melt, and one value for every pair would give 0.22. The edge lay 0.4 eV too low on silicon, on average, with ZrO₂'s 0.9 eV too low, and 0.4 eV too high on Ge and GaAs. Barriers for holes weren't scored. The channel's gap, which the barrier for electrons subtracts, is unchecked, as are the density, the permittivity and the bonds.", "properties": {}}, "caveats": ["The channel's faces keep much of the shape that the potential gave them. In trials, about three quarters of silicon's bonds to the insulator outlasted the DFT melt, and a third of Ge's and GaAs's. A silica-rich glass may melt only in part, as half or more of a silica layer's bonds outlasted it too.", "A stack has a gap if r²SCAN gives it over 0.3 eV at its one k-point. The others are averaged in, and the mean is unsound if they are the majority.", "By our own rule, a cell is partly crystallised if its cations' strongest Bragg peak is over half a perfect crystal's. Glassy ones have 0.15 to 0.4 of it, and some lie between.", "The hybrid's gaps of these glasses can miss those of real films by about 2 eV either way. Silica's is 9.9 eV against a measured 8.9 (Afanas'ev and Stesmans, 2000)."], "percent_of_stacks_with_a_gap": 75.0, "channel_gap_ev": 0.618, "values": {"electron_barrier_ev": 1.591, "hole_barrier_ev": 3.452, "insulator_gap_ev": 5.66, "density_g_cm3": 2.906, "optical_permittivity": 2.899}, "standard_errors_of_sampling": {"electron_barrier_ev": 0.258, "hole_barrier_ev": 0.255, "insulator_gap_ev": 0.04, "density_g_cm3": 0.02, "optical_permittivity": 0.012}, "standard_deviation_between_stacks_ev": 0.504, "with_the_glass_edges_from": {"r2scan": {"electron_barrier_ev": 0.992, "hole_barrier_ev": 1.765}, "hse06": {"electron_barrier_ev": 1.119, "hole_barrier_ev": 2.578}, "dielectric_dependent_pbe0_at_rest": {"electron_barrier_ev": 1.71, "hole_barrier_ev": 3.619}}, "partly_crystallised_but_counted_with_the_rest": {"stacks": "1 of 4", "cells_of_the_glass": "0 of 6"}, "without_the_dft_melt": {"electron_barrier_ev": 2.157, "hole_barrier_ev": 2.886}, "definitions": "The barrier for holes is the channel's valence edge less the insulator's, and that for electrons is the insulator's conduction edge less the channel's. By our own rule, the glass's valence edge passes over one filled level for every 20 anions, which in oxides usually puts it 0.2 to 0.7 eV under the highest, and with nitrogen can put it further. Its conduction edge passes over up to as many empty levels that are spread over fewer than ten atoms.", "run_times": ["r²SCAN and HSE06 on the channel's crystal in our DFT code (8 atoms): 44 s on 16 vCPUs (Intel Xeon).", "melt, quench and vibrations of the glass with PET-MAD, 6 runs (132 atoms): 2,167 to 2,276 s each on 4 vCPUs (AMD EPYC).", "r²SCAN relaxation of the glass in our DFT code, 6 runs (132 atoms): 111 to 925 s each on 16 vCPUs (AMD EPYC, Intel Xeon).", "levels of the glass in our DFT code, once with HSE06 and twice with dielectric-dependent PBE0, 6 runs (132 atoms): 323 to 548 s each on 16 vCPUs (AMD EPYC).", "melt and quench of the insulator on the channel with PET-MAD, 4 runs (264 atoms): 1,335 to 1,858 s each on 16 vCPUs (AMD EPYC).", "r²SCAN dynamics of the stack in our DFT code, 156 runs (264 atoms): 769 to 4,934 s each on 16 vCPUs (AMD EPYC, Intel Xeon).", "r²SCAN relaxation of the stack in our DFT code, 8 runs (264 atoms): 199 to 454 s each on 16 vCPUs (AMD EPYC)."]}